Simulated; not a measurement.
{"formula": "AgCrTeO6", "space_group": "Cc", "property": "phonon spectrum", "method": {"name": "harmonic phonons by finite displacements in r²SCAN", "program": "The DFT code for the forces and phonopy 4.13 for the interpolation, with our own scripts for the force constants and sums", "known_error": "In our tests of r²SCAN on magnetic insulators, mostly with a U, the highest optical frequency at Γ, without any longitudinal shift, was typically 1% from the measured one and at worst 35% (17 crystals), and the entropy, which lacks the spins' part, up to 22% too low (4)."}, "notes": ["The force constants are from frozen waves at 6 distinct wavevectors, on a superlattice that is at least 10 Å across.", "The LO–TO splitting is from Born charges and ε∞ found by perturbation theory with PBEsol+U, on the crystal as relaxed in PBEsol+U, with a U of 5 eV on Ag and 2.8 eV on Cr, so the longitudinal modes and the highest frequency are less sure than the rest.", "The optical frequencies at Γ are without the shift of the longitudinal modes.", "The sums over the modes are given whether or not the crystal survives to each temperature, and leave out anharmonicity, thermal expansion and the spins' part.", "An instability between the calculated wavevectors could be missed, as could a weak one to a uniform strain.", "The Debye temperature is that of a Debye spectrum with the same mean frequency, and can lie far from the usual one, which rests on the sound waves.", "The dispersion's lines are in the reciprocal axes of the conventional cell, and run from Γ up to the wave that doubles the primitive cell. A point with * is interpolated, which is least sure for the lowest branches, and can make a real mode imaginary. At ζ = 0 the longitudinal modes have their shift for that direction.", "Wavevectors q are in the reciprocal axes of the conventional cell. After ≡ comes the shortest equivalent one.", "The values leave out spin–orbit coupling.", "The remaining notes are on the crystal's structure and ground state.", "r²SCAN can choose the wrong magnetic order, or give one to a crystal that really has none."], "caution": "The crystal's structure or ground state is in some doubt; see the notes after the results.", "structure": {"cell": {"a": 5.096, "b": 8.84, "c": 9.589, "beta": 93.42}, "sites": [["Ag", "4a", 0, 0.0018, 0], ["Cr", "4a", 0.0032, 0.3528, 0.2467], ["Te", "4a", 0.002, 0.3062, 0.7463], ["O", "4a", 0.1439, 0.4751, 0.8529], ["O", "4a", 0.1941, 0.1589, 0.8593], ["O", "4a", 0.1941, 0.2186, 0.354], ["O", "4a", 0.3037, 0.3389, 0.1313], ["O", "4a", 0.3068, 0.2781, 0.6369], ["O", "4a", 0.362, 0.0254, 0.1374]], "relaxed_in": "r²SCAN", "starting_structure": "a calculated one from the Open Quantum Materials Database"}, "values": {"has_imaginary_modes": false, "highest_frequency_cm-1": 697, "optical_frequencies_at_gamma_cm-1": [55, 66, 95, 102, 117, 139, 149, 156, 161, 165, 171, 207, 221, 226, 233, 265, 272, 312, 313, 315, 318, 330, 334, 355, 360, 366, 376, 428, 448, 471, 478, 493, 501, 502, 519, 564, 570, 570, 575, 577, 587, 617, 625, 625, 646, 664, 670, 677, 681, 683, 690], "highest_longitudinal_frequency_at_gamma_cm-1": 697, "frequencies_at_zone_boundary_cm-1": {"q = (0, 0, 1/2)": [35, 35, 37, 37, 76, 76, 108, 108, 151, 151, 159, 159, 168, 168, 216, 216, 226, 226, 269, 269, 312, 312, 318, 318, 332, 332, 358, 358, 371, 371, 438, 438, 480, 480, 502, 502, 510, 510, 567, 567, 575, 575, 579, 579, 625, 625, 649, 649, 668, 668, 678, 678, 687, 687], "q = (1, 0, 0) ≡ (0, 1, 0)": [76, 76, 88, 92, 102, 104, 116, 128, 134, 139, 150, 166, 200, 206, 220, 225, 236, 239, 243, 273, 281, 284, 295, 304, 316, 320, 356, 365, 376, 394, 447, 468, 469, 484, 500, 508, 527, 545, 559, 561, 584, 586, 594, 594, 600, 631, 634, 641, 667, 670, 676, 687, 689, 693], "q = (1, 0, 1/2) ≡ (0, 1, 1/2)": [77, 77, 92, 92, 102, 102, 119, 119, 143, 143, 153, 153, 208, 208, 219, 219, 234, 234, 258, 258, 283, 283, 307, 307, 313, 313, 360, 360, 386, 386, 455, 455, 481, 481, 500, 500, 539, 539, 561, 561, 589, 589, 592, 592, 607, 607, 646, 646, 670, 670, 676, 676, 689, 689], "q = (1/2, 1/2, 1/2)": [79, 86, 90, 92, 99, 100, 126, 129, 138, 151, 160, 163, 186, 191, 216, 216, 239, 250, 255, 268, 283, 285, 299, 303, 318, 323, 369, 379, 379, 385, 445, 468, 478, 484, 496, 498, 533, 544, 559, 568, 579, 587, 592, 602, 607, 614, 618, 645, 666, 669, 677, 679, 685, 691], "q = (1/2, 1/2, 0)": [81, 85, 87, 90, 91, 116, 126, 131, 137, 145, 151, 174, 178, 198, 206, 226, 242, 246, 252, 265, 285, 290, 298, 303, 315, 326, 374, 375, 377, 386, 443, 469, 474, 487, 495, 500, 531, 544, 560, 572, 577, 587, 589, 601, 606, 617, 624, 634, 666, 673, 678, 679, 686, 691]}, "dispersion_cm-1": {"(ζ, 0, 0)": {"ζ = 0": [0, 0, 0, 55, 66, 95, 102, 117, 139, 149, 156, 165, 167, 171, 210, 221, 226, 233, 265, 273, 313, 315, 317, 322, 330, 334, 355, 360, 366, 376, 428, 463, 476, 478, 500, 501, 505, 519, 564, 570, 573, 577, 577, 598, 623, 625, 626, 646, 664, 670, 677, 681, 683, 690], "ζ = 1/2*": [84, 85, 88, 102, 109, 120, 125, 128, 140, 147, 156, 161, 185, 197, 203, 220, 241, 241, 257, 257, 271, 287, 306, 321, 332, 338, 346, 348, 386, 395, 448, 469, 473, 489, 496, 501, 531, 540, 568, 569, 575, 583, 590, 597, 610, 613, 625, 630, 668, 671, 678, 679, 687, 692], "ζ = 1": [76, 76, 88, 92, 102, 104, 116, 128, 134, 139, 150, 166, 200, 206, 220, 225, 236, 239, 243, 273, 281, 284, 295, 304, 316, 320, 356, 365, 376, 394, 447, 468, 469, 484, 500, 508, 527, 545, 559, 561, 584, 586, 594, 594, 600, 631, 634, 641, 667, 670, 676, 687, 689, 693]}, "(0, ζ, 0)": {"ζ = 0": [0, 0, 0, 56, 66, 95, 103, 117, 142, 149, 156, 161, 165, 171, 207, 222, 226, 234, 265, 272, 312, 313, 315, 317, 334, 348, 357, 360, 366, 376, 428, 448, 471, 480, 493, 502, 510, 548, 565, 570, 570, 575, 587, 598, 617, 625, 639, 646, 664, 672, 677, 681, 683, 697], "ζ = 1/2*": [46, 52, 69, 86, 92, 105, 112, 130, 134, 145, 148, 158, 167, 179, 207, 223, 230, 236, 263, 275, 296, 303, 305, 313, 326, 333, 361, 365, 370, 385, 443, 447, 477, 485, 493, 508, 516, 545, 560, 564, 577, 583, 590, 594, 609, 632, 637, 641, 665, 671, 676, 685, 686, 694], "ζ = 1": [76, 76, 88, 92, 102, 104, 116, 128, 134, 139, 150, 166, 200, 206, 220, 225, 236, 239, 243, 273, 281, 284, 295, 304, 316, 320, 356, 365, 376, 394, 447, 468, 469, 484, 500, 508, 527, 545, 559, 561, 584, 586, 594, 594, 600, 631, 634, 641, 667, 670, 676, 687, 689, 693]}, "(0, 0, ζ)": {"ζ = 0": [0, 0, 0, 55, 67, 97, 102, 117, 139, 155, 156, 162, 168, 171, 207, 221, 227, 233, 265, 272, 312, 313, 315, 321, 330, 334, 355, 360, 366, 377, 428, 450, 476, 478, 501, 501, 507, 519, 564, 570, 573, 576, 577, 587, 624, 625, 645, 646, 668, 670, 677, 681, 683, 690], "ζ = 1/4*": [18, 18, 37, 49, 60, 100, 102, 110, 143, 156, 157, 160, 167, 171, 209, 221, 227, 229, 266, 272, 312, 312, 316, 320, 330, 334, 356, 360, 367, 375, 431, 446, 478, 479, 501, 502, 506, 516, 565, 571, 572, 577, 577, 584, 625, 625, 647, 648, 667, 670, 677, 681, 683, 689], "ζ = 1/2": [35, 35, 37, 37, 76, 76, 108, 108, 151, 151, 159, 159, 168, 168, 216, 216, 226, 226, 269, 269, 312, 312, 318, 318, 332, 332, 358, 358, 371, 371, 438, 438, 480, 480, 502, 502, 510, 510, 567, 567, 575, 575, 579, 579, 625, 625, 649, 649, 668, 668, 678, 678, 687, 687]}}, "density_of_states": {"bin_width_cm-1": 40, "percent_of_modes": [0, 3, 8, 9, 5, 7, 5, 7, 6, 5, 0, 5, 6, 4, 10, 6, 8, 4]}, "mean_frequency_cm-1": 379, "mean_frequency_by_element_cm-1": {"Ag": 130, "Cr": 326, "Te": 233, "O": 454}, "debye_temperature_of_the_mean_frequency_K": 727, "widest_gap_cm-1": 30, "branch_groups": [{"branches": 30, "range_cm-1": [0, 398], "kinetic_energy_percent": {"O": 48, "Ag": 20, "Te": 17, "Cr": 15}}, {"branches": 8, "range_cm-1": [428, 550], "kinetic_energy_percent": {"O": 89}}, {"branches": 10, "range_cm-1": [556, 650], "kinetic_energy_percent": {"O": 89}}, {"branches": 6, "range_cm-1": [664, 697], "kinetic_energy_percent": {"O": 93}}], "zero_point_energy_meV_per_atom": 70.5, "vibrational_free_energy_meV_per_atom": {"50 K": 70, "100 K": 69, "200 K": 60, "298 K": 44, "600 K": -39, "1000 K": -203}, "vibrational_entropy_J_per_K_mol_atoms": {"50 K": 1.3, "100 K": 4.7, "200 K": 12.0, "298 K": 18.6, "600 K": 33.3, "1000 K": 45.4}, "isochoric_heat_capacity_J_per_K_mol_atoms": {"50 K": 2.9, "100 K": 7.3, "200 K": 14.3, "298 K": 18.5, "600 K": 22.9, "1000 K": 24.2}, "isochoric_specific_heat_at_298_K_J_per_g_K": 0.433, "mean_on_site_force_constant_N_per_m": {"Ag": 131, "Cr": 411, "Te": 632, "O": 224}, "rms_displacement_along_one_axis_at_298_K_Å": {"Ag": 0.081, "Cr": 0.072, "Te": 0.067, "O": 0.086}, "rms_displacement_along_one_axis_at_0_K_Å": {"Ag": 0.037, "Cr": 0.038, "Te": 0.031, "O": 0.055}, "rms_displacement_by_axis_at_298_K_Å": {"Ag": {"a": 0.078, "b": 0.085, "c": 0.081}, "Cr": {"a": 0.065, "b": 0.065, "c": 0.084}, "Te": {"a": 0.064, "b": 0.061, "c": 0.076}, "O": {"a": 0.085, "b": 0.084, "c": 0.09}}}, "ground_state": {"method": "r²SCAN", "program": "dft", "energy_above_hull_meV_per_atom": 59, "magnetic_order": "antiferromagnetic"}, "notes_on_the_results": {"notes": ["The zone's boundary is listed only where a wave doubles the cell. The softest mode there has 38% of its kinetic energy on Te, 27% on O, 20% on Ag and 14% on Cr, and moves the atoms mostly along a.", "The forces are those of its calculated antiferromagnetic order at 0 K.", "The remaining notes are on the crystal's structure and ground state.", "The crystal's relaxation began in space group P-31c with 18 atoms in the primitive cell, and didn't keep that symmetry.", "Without a U, the gap in r²SCAN of a compound with moments on an open d shell can be several times too narrow."]}, "run_times": {"this_property": ["r²SCAN single point, 244 runs (spin-polarised): from 46 s (18 atoms, 256 k-points) to 2.9 min (36 atoms, 128 k-points) on 16 vCPUs, summing to 7.8 h.", "PBEsol+U single point, 10 runs (18 atoms, spin-polarised): from 13 s (30 k-points, light settings) to 37 s (48 k-points) on 4 vCPUs (AMD EPYC), summing to 4.2 min.", "PBEsol+U single point, 2 runs (18 atoms, spin-polarised): 34 s (180 k-points) and 42 s (240 k-points) on 16 vCPUs (AMD EPYC).", "PBEsol+U search for the lowest filling of the orbitals, 2 runs (18 atoms, 12 k-points, spin-polarised, light settings): 11 to 61 s each on 4 vCPUs (AMD EPYC).", "PBEsol+U relaxation (18 atoms, 108 k-points, spin-polarised, 7 steps): 48 s on 16 vCPUs (AMD EPYC).", "PBEsol+U single point with band energies, 2 runs (18 atoms, 180 k-points, spin-polarised): 41 s (bands at 91 k-points) and 69 s (bands at 308 k-points) on 16 vCPUs (AMD EPYC).", "PBEsol+U DFPT permittivity and Born charges with their ground state (18 atoms, 180 k-points, further k-points of its own for the field's response, spin-polarised): 9.5 min on 16 vCPUs (AMD EPYC).", "phonopy, phonon spectrum and thermal properties from given force constants (18 atoms): 9 s on 4 vCPUs (AMD EPYC).", "phonopy, phonon density of states from given force constants (18 atoms): 5 s on 4 vCPUs (AMD EPYC).", "phonopy, phonon dispersion from given force constants (18 atoms): 2 s on 4 vCPUs (AMD EPYC).", "Together these used 129 vCPU-hours."]}}